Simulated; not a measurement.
{"formula": "Ca2Pt4AgSn3", "space_group": "P-4m2", "property": "Bader charges", "method": {"name": "r²SCAN, with Bader's analysis of the density", "program": "our DFT code", "known_error": "In our tests on over 100 crystals, our DFT code's and VASP's mean charges of an element differed by 0.01 e in the median, and by about 0.3 e at most, in perchlorates, where our DFT code's match a calculation with all the electrons."}, "notes": ["Sites are numbered by element in the order of the structure's list, and are given only where an element's atoms differ by 0.05 e or more.", "A Bader charge is not an oxidation state: in a salt it's usually smaller, and in an alloy it also counts how the atoms share the space.", "Our own script averages the atoms' charges, and gives any maximum of the density on a bond between two like atoms of a non-metal or metalloid to those atoms.", "Electrons between the atoms, as in an electride, count as an atom's unless the density has a maximum there.", "The values leave out spin–orbit coupling."], "structure": {"cell": {"a": 4.287, "c": 11.703}, "sites": [["Ca", "2g", 0, 0.5, 0.2615], ["Pt", "1a", 0, 0, 0], ["Pt", "1b", 0.5, 0.5, 0], ["Pt", "2g", 0, 0.5, 0.6462], ["Ag", "1c", 0.5, 0.5, 0.5], ["Sn", "1d", 0, 0, 0.5], ["Sn", "2g", 0, 0.5, 0.8663]], "relaxed_in": "r²SCAN", "starting_structure": "a calculated one from the Alexandria database"}, "values": {"mean_charges_e": {"Ca": 1.47, "Pt": -1.11, "Ag": -0.09, "Sn": 0.53}, "charges_of_unlike_sites_e": {"Pt1": -0.89, "Pt2": -0.9, "Pt3": -1.33}, "mean_basin_volumes_Å3": {"Ca": 14.4, "Pt": 26.1, "Ag": 19.2, "Sn": 20.9}}, "ground_state": {"method": "r²SCAN", "program": "our DFT code", "energy_above_hull_meV_per_atom": 78, "magnetic_order": "none"}, "run_times": {"this_property": ["Our DFT code, r²SCAN single point with Bader charges (10 atoms, 384 k-points): 74 s on 4 vCPUs (Intel Xeon)."]}}